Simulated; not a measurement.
{"formula": "Sr5Ca4", "space_group": "I4/mmm", "property": "plasma frequency and Fermi velocity", "method": {"name": "r²SCAN", "program": "The DFT code and BoltzTraP2 26.3.1", "known_error": "In our tests on 28 metals, its plasma frequencies missed the measured ones by 13% in the median and were mostly too high, most of all in the magnets Fe and FeSn, at 1.7 and 2.6 times the measured."}, "notes": ["BoltzTraP2 interpolated the bands from 828 irreducible k-points. The sums over the Fermi surface are at 300 K, without spin–orbit coupling. The plasma frequency is Drude's, unscreened. All electrons are taken to have one mean free path λ, which isn't calculated. Correlations that make electrons heavier are left out.", "These are the figures of the magnetic order that is given, and can change much with that order."], "caution": "The crystal's structure or ground state is in some doubt; see the notes after the results.", "structure": {"cell": {"a": 12.451, "c": 5.841}, "sites": [["Sr", "2a", 0, 0, 0], ["Sr", "8i", 0.3278, 0, 0], ["Ca", "8h", 0.3331, 0.3331, 0]], "relaxed_in": "r²SCAN", "starting_structure": "a calculated one from the Alexandria database"}, "values": {"plasma_frequency_eV": 2.94, "rms_fermi_velocity_1e5_m_per_s": 3.53, "resistivity_times_mean_free_path_1e-16_ohm_m2": 22.6, "lowest_plasma_frequency_eV": 2.8, "highest_plasma_frequency_eV": 3.19, "resistivity_times_mean_free_path_along_best_axis_1e-16_ohm_m2": 20.3, "resistivity_times_mean_free_path_along_worst_axis_1e-16_ohm_m2": 24.0}, "ground_state": {"method": "r²SCAN", "program": "dft", "energy_above_hull_meV_per_atom": 29, "magnetic_order": "ferromagnetic", "kind_of_order_is_decided_in_this_method": false}, "notes_on_the_results": {"notes": ["The plasma frequency is 2.80 eV in the ab plane and 3.19 along c, with a root mean square of 2.94.", "The resistivity times λ is 24.0 × 10⁻¹⁶ Ω m² in the ab plane and 20.3 along c, with a harmonic mean of 22.6.", "The mean plasma frequency is 2.05 eV for the majority spin and 2.10 eV for the minority spin, which add in squares. In these sums the two spins have 0.55 and 0.78 states per eV and atom, with root-mean-square velocities of 3.83 and 3.30 × 10⁵ m/s. With one relaxation time, the current's spin polarisation is 2%, in favour of the minority spin.", "The remaining notes are on the crystal's structure and ground state.", "The magnetic order is undecided, since the lowest states are too close to rank with confidence. DFT often gives a metal weak moments that the real one lacks, so this one's may not be real."]}, "run_times": {"this_property": ["r²SCAN single point with band energies, 9 runs (9 atoms, 192 k-points, spin-polarised): from 28 s (bands at 26 k-points) to 68 s (bands at 828 k-points) on 16 vCPUs (AMD EPYC), summing to 6.4 min.", "BoltzTraP2, band interpolation and Boltzmann transport, 5 runs (9 atoms): from 4 s (19 bands, 78 irreducible k-points) to 10 s (19 bands, 828 irreducible k-points) on 4 vCPUs, summing to 29 s.", "Together these used 1.7 vCPU-hours."]}}